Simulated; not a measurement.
{"formula": "C4H6Cl2N2OV", "space_group": "P-1", "property": "band gap", "method": {"name": "HSE06, without phonons or spin–orbit coupling", "program": "dft", "known_error": "In our tests on seven magnetic oxides of Ti or V, HSE06's gap was 0.9 to 2.2 eV wider than the measured one."}, "notes": ["The least direct gap is taken within one spin.", "Excitations within a partly filled d shell can absorb light far below this gap.", "Coordinates of k are in the reciprocal axes of the conventional cell.", "The remaining notes are on the crystal's structure and ground state.", "r²SCAN+rVV10 can choose the wrong magnetic order, or give one to a crystal that really has none."], "caution": "The crystal's structure or ground state is in some doubt; see the notes after the results.", "values": {"band_gap_eV": 4.1, "gap_type": "indirect, but nearly direct", "valence_top_at": "zone-boundary point k = (0, 0.5, 0)", "conduction_bottom_at": "zone-boundary point k = (0, 0, 0.5)", "least_direct_gap_eV": 4.12, "least_direct_gap_at": "zone-boundary point k = (0, 0.5, −0.5)", "sizes_of_the_largest_moments_within_atomic_spheres_μB": {"V": 0.68, "O": 0.12}}, "structure": {"cell": {"a": 6.653, "b": 7.699, "c": 8.585, "alpha": 87.04, "beta": 70.37, "gamma": 77.51}, "sites": [["V", "2i", 0.1058, 0.0668, 0.1738], ["C", "2i", 0.2333, 0.1492, 0.5859], ["C", "2i", 0.3832, 0.2459, 0.4764], ["C", "2i", 0.3751, 0.3119, 0.9076], ["C", "2i", 0.5077, 0.4172, 0.7917], ["O", "2i", 0.2939, 0.9917, 0.2483], ["N", "2i", 0.1158, 0.0703, 0.6749], ["N", "2i", 0.2667, 0.2285, -0.0006], ["H", "2i", 0.3115, 0.3881, 0.4963], ["H", "2i", 0.4129, 0.2067, 0.3488], ["H", "2i", 0.4028, 0.5125, 0.7381], ["H", "2i", 0.4165, 0.5103, 0.1457], ["H", "2i", 0.3629, 0.6699, 0.3036], ["H", "2i", 0.5383, 0.2157, 0.5001], ["Cl", "2i", 0.0727, 0.679, 0.6564], ["Cl", "2i", 0.2069, 0.8367, 0.967]], "relaxed_in": "r²SCAN+rVV10", "starting_structure": "a measured one from the Crystallography Open Database"}, "ground_state": {"method": "r²SCAN+rVV10", "program": "dft", "energy_above_hull_meV_per_atom": 262, "band_gap_eV": 2.15, "magnetic_order": "ferromagnetic", "kind_of_order_is_decided_in_this_method": false}, "notes_on_the_results": {"notes": ["Both edges belong to the majority spin.", "The remaining notes are on the crystal's structure and ground state.", "Its volume ends 8% smaller than in the measured structure from which it began. The calculation leaves out thermal and zero-point expansion.", "The magnetic order is undecided, since the lowest states are too close to rank with confidence."]}, "run_times": {"this_property": ["HSE06 single point with band energies (32 atoms, 18 k-points, bands at 10 k-points, spin-polarised): 52 s on 16 vCPUs (AMD EPYC)."]}}